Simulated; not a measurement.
{"subject": "Segregation of F as an interstitial to the coincidence interface of tetragonal MoSi2(110) with TiN(001)", "series": ["Guests as interstitials at the coincidence interface of tetragonal MoSi2(110) with TiN(001), in which the guest changes", "F as an interstitial at the interfaces of MoSi2 (C11b), in which the other material or the faces that meet changes"], "method": "Plane-wave PAW r²SCAN, at a cutoff of 570 eV, with no spin–orbit coupling, zero-point energy or entropy. The periodic cell has 204 sites and one guest for every 1.06 nm² of the interface, 9.0 Å from its images. Its size is fixed, and its second interface, whose atoms are held, is 13.7 Å away across the MoSi2. The learned potential PET-MAD proposed forms at the interface from 66 starts. r²SCAN relaxed 6 of those forms, mostly the likeliest to be lowest. The perfect crystal, in a cell of 81 sites, was searched likewise. Throughout, the perfect crystal included, the guest is an added atom. It may prefer another sort of site, which isn't compared here. A guest beside a vacancy wasn't tried, and a large one may lie lower there. Nor was it tried on the sites of the TiN or inside that, where it may lie lower. Relaxations ran to 0.015 eV/Å, looser than the program's default, on 4 k-points with a Gaussian smearing of 0.25 eV. Each energy is a single point on 22 k-points, at a smearing of 0.15 eV, with a search for lower electronic states, extrapolated to no smearing. In those the program solves a few k-points and interpolates to the rest, which isn't its default, and the search's trials take a coarser mesh. The other cells' meshes are about as dense. The other methods are such single points on r²SCAN's lowest structures, scaled to their own volume of MoSi2: PBEsol (510 eV, lengths × 0.9978) and RPBE (510 eV, lengths × 1.0101). Neighbours are an element's atoms up to 1.25 times as far as its nearest. A segregation energy is a form's energy less that of the guest's lowest form in the perfect crystal, so a negative one means that the interface binds it. The perfect crystal's lowest form was also relaxed in r²SCAN in a cell of 432 sites. That changes its lowest energy by -0.17 eV in r²SCAN, -0.16 eV in PBEsol and -0.16 eV in RPBE, and the segregation energies count from there. Whether the guest would dissolve or precipitate isn't tested.", "known_errors": "In our tests on 6 cases at interfaces, twice the area moved the lowest segregation energy by 0.04 eV on average (8% of the mean size, and at most 0.11 eV), and the change in the work of separation by 0.07 eV on average (8% of the mean size, and at most 0.18 eV). Harder searches on other potentials found a form over 0.05 eV lower, in the bulk or at the interface, in none of 20 random cases, and on the faces in 4 of 20. None of those tests had a compound wire or SiO2. An added guest in a conducting compound has many forms. In MoSi2 and WSi2 a defect's energy can converge slowly with the cell's size. So a weak binding's sign may differ at a lower coverage. ", "lab_check": "Too few measurements could be compared to pass or fail our segregation energies at interfaces. Against the only one, a loosely measured enthalpy at Al's interface with Al₂O₃, r²SCAN bound the guest too weakly, by 57% of the measured size.", "clean_interface": {"method": "r²SCAN", "surface_cells_of_wire_and_partner": [6, 12], "angle_between_their_shortest_lattice_vectors_deg": 1.7, "wire_strain_percent": 0, "partner_principal_strains_percent": [2.7, -3.8], "wire_thickness_A": 13.7, "partner_thickness_A": 9.2, "wire_atoms_in_a_full_layer": 18, "wire_atoms_added_at_the_interface": 0, "wires_outer_layers": [{"atoms": 18, "spacing_from_the_partners_first_layer_A": 2.57}], "pairs_across_the_interface": {"Mo-N": {"shortest_A": 2.45, "within_2.7_A": {"pairs_per_nm2": 3.8, "mean_A": 2.54}}, "Mo-Ti": {"shortest_A": 2.78, "within_3.77_A": {"pairs_per_nm2": 16.9, "mean_A": 3.21}}, "Si-N": {"shortest_A": 2.71}, "Si-Ti": {"shortest_A": 2.65, "within_3.25_A": {"pairs_per_nm2": 18.8, "mean_A": 2.9}}}, "work_of_separation_J_m2": 1.18, "work_of_parting_one_layer_within_the_wire_J_m2": 3.23, "found_by": "learned potentials' searches over translations and the number of the wire's formula units, with the lowest forms relaxed in r²SCAN. The orientation and termination were chosen, and the interface was kept sharp."}, "in_the_perfect_crystal": [{"form": "interstitial", "r²SCAN": {"nearest_site_of_the_clean_cell_A": 0.96, "guest_to_neighbours_A": {"Si": [1.57], "Mo": [1.97]}, "guest_Voronoi_volume_A3": 10.6, "largest_move_of_the_host_A": 0.62, "guest_Bader_charge_e": -0.98}}, {"form": "interstitial", "r²SCAN": {"nearest_site_of_the_clean_cell_A": 1.03, "guest_to_neighbours_A": {"Si": [1.68], "Mo": [2.13, 2.13]}, "guest_Voronoi_volume_A3": 10.2, "largest_move_of_the_host_A": 0.65, "guest_Bader_charge_e": -0.97, "above_the_lowest_eV": 0.08}}], "at_the_interface": [{"form": "interstitial, 0.3 Å from the plane", "such_places_per_nm2": 1.88, "r²SCAN": {"nearest_site_of_the_clean_cell_A": 1.29, "guest_to_neighbours_A": {"Si": [1.71], "Ti": [1.95], "Mo": [2.21]}, "guest_Voronoi_volume_A3": 10.8, "largest_move_of_the_host_A": 0.45, "guest_Bader_charge_e": -0.92, "segregation_energy_eV": -4.02}}, {"form": "interstitial, 0.3 Å from the plane", "such_places_per_nm2": 1.88, "r²SCAN": {"nearest_site_of_the_clean_cell_A": 1.3, "guest_to_neighbours_A": {"Si": [1.77], "Ti": [1.95], "Mo": [2.12]}, "guest_Voronoi_volume_A3": 10.9, "largest_move_of_the_host_A": 0.47, "guest_Bader_charge_e": -0.92, "segregation_energy_eV": -3.88}}, {"form": "interstitial, 0.3 Å from the plane", "such_places_per_nm2": 1.88, "r²SCAN": {"nearest_site_of_the_clean_cell_A": 1.24, "guest_to_neighbours_A": {"Si": [1.71], "Ti": [2.11], "Mo": [2.2], "N": [2.35, 2.48]}, "guest_Voronoi_volume_A3": 10.7, "largest_move_of_the_host_A": 0.48, "guest_Bader_charge_e": -0.94, "segregation_energy_eV": -3.86}}, {"form": "interstitial, 0.3 Å from the plane", "such_places_per_nm2": 1.88, "r²SCAN": {"nearest_site_of_the_clean_cell_A": 1.3, "guest_to_neighbours_A": {"Si": [1.74], "Ti": [1.97], "Mo": [2.2]}, "guest_Voronoi_volume_A3": 10.9, "largest_move_of_the_host_A": 0.47, "guest_Bader_charge_e": -0.92, "segregation_energy_eV": -3.76}}, {"form": "interstitial, 0.3 Å from the plane", "such_places_per_nm2": 1.88, "r²SCAN": {"nearest_site_of_the_clean_cell_A": 1.26, "guest_to_neighbours_A": {"Si": [1.69], "Ti": [1.99], "Mo": [2.29]}, "guest_Voronoi_volume_A3": 11.2, "largest_move_of_the_host_A": 0.47, "guest_Bader_charge_e": -0.94, "segregation_energy_eV": -3.74}}, {"form": "interstitial, 0.4 Å from the plane", "such_places_per_nm2": 1.88, "r²SCAN": {"nearest_site_of_the_clean_cell_A": 1.16, "guest_to_neighbours_A": {"Si": [1.73], "Ti": [2.0], "Mo": [2.15]}, "guest_Voronoi_volume_A3": 11.6, "largest_move_of_the_host_A": 1.24, "guest_Bader_charge_e": -0.93, "segregation_energy_eV": -3.64}}], "lowest_form": {"segregation_energy_eV": {"r²SCAN": -4.02, "PBEsol": -3.92, "RPBE": -3.78}, "agreement": "The methods agree on the sign. In r²SCAN, PBEsol and RPBE the interface binds the guest. They span 0.24 eV, or 6% of the largest."}, "cohesion": {"method": "The cell is parted between its two materials by 13 Å of vacuum, with a dipole correction, and relaxed. The change in the work of separation is the guest's energy on the faces less that in its lowest form at the interface (Rice and Wang's measure), so a positive one strengthens it and a negative one embrittles it. This is ideal brittle parting, with no plasticity, and it matters only as far as the guest gathers there. r²SCAN relaxed 5 of the potential's forms on the faces. The two materials stay joined at the cell's second interface.", "lab_check": "This sort missed its lab check, of the sign of a guest's effect on adhesion. With the guest in the lowest form that counted on either face, r²SCAN (in some cases r²SCAN+rVV10) had the right sign in 12 of 13 cases where it lowers a measured adhesion, and in 6 of 11 where it raises one (3 of 11 before we found values on oxides' faces unsound, and stopped counting them). With the guest kept on the wire's face those were 9 of 13 and 9 of 11. Most of the measurements are loose, and a bare face can be far more reactive than a real one.", "with_the_guest_on_the_face_of_the_wire": {"form": "added, 2.0 Å beyond the outermost plane of the face of MoSi2", "r²SCAN": {"guest_to_neighbours_A": {"Mo": [1.92]}, "largest_move_of_the_host_A": 0.22, "guest_Bader_charge_e": -0.67, "change_in_work_function_eV": 0.42, "segregation_energy_eV": -6.24}, "change_in_work_of_separation_eV_per_guest": {"r²SCAN": -2.22, "PBEsol": -2.35, "RPBE": -2.5}, "at_this_coverage": {"r²SCAN": {"J_m2": -0.33, "percent_of_the_clean_work": -28.4}}, "agreement": "The methods agree on the sign. In r²SCAN, PBEsol and RPBE it lowers the work of this parting, which isn't the easiest. They span 0.28 eV, or 11% of the largest."}, "with_the_guest_on_the_face_of_the_other_material": {"form": "added, 1.9 Å beyond the outermost plane of the face of TiN", "r²SCAN": {"guest_to_neighbours_A": {"Ti": [1.81]}, "largest_move_of_the_host_A": 0.39, "guest_Bader_charge_e": -0.69, "change_in_work_function_eV": 0.58, "segregation_energy_eV": -6.9}, "change_in_work_of_separation_eV_per_guest": {"r²SCAN": -2.88, "PBEsol": -2.76, "RPBE": -3.04}, "at_this_coverage": {"r²SCAN": {"J_m2": -0.43, "percent_of_the_clean_work": -36.8}}, "agreement": "The methods agree on the sign. In r²SCAN, PBEsol and RPBE it lowers the work of separation of the interface. They span 0.28 eV, or 9% of the largest."}}, "structure": {"about": "The lowest form at the interface, relaxed in r²SCAN, in Å, from the guest outwards. The interface is normal to z.", "cell": [[9.035, 0.0, 0.0], [-2.291, 11.755, 0.0], [0.0, 0.0, 22.87]], "atoms": "F 0.00 0.00 0.00; Si -0.06 -1.02 -1.38; Ti 0.03 -0.56 1.87; Mo -0.07 1.87 -1.17; N -1.41 0.90 1.79; N 1.62 0.92 1.75; Si 2.23 0.64 -1.13; Si -2.37 0.58 -1.12; N 1.46 -1.97 1.49; Ti 0.22 2.48 1.65; N -1.63 -2.02 1.51; Mo 2.19 -2.05 -1.03; Mo -2.27 -2.06 -1.01; Ti 3.06 -0.48 1.28; Ti -3.07 -0.57 1.52; Mo 1.07 -0.10 -3.32; Si -0.01 -3.45 -1.10; Si -1.20 1.24 -3.29; Si -1.27 -1.40 -3.39; N 0.00 -0.57 3.85; Ti -0.30 -3.58 1.58; Ti -2.79 2.33 1.59; Si 2.21 3.19 -0.91; Si -2.35 3.23 -0.92; Ti -1.43 0.91 3.80; Ti 1.64 0.93 3.78; Si 1.06 2.54 -3.25; Ti 3.20 2.40 1.69; Si 1.10 -2.70 -3.30; N -1.23 3.85 1.76; N 0.18 2.38 3.75; Si -0.04 4.37 -0.94; Ti 1.44 -2.04 3.75; N 1.74 3.84 1.72; Ti -1.64 -2.05 3.76; Si 4.51 -0.80 -0.99; Ti 2.89 -3.45 1.50; Mo -3.48 -0.11 -3.28; N -4.42 0.98 1.60; N -3.02 -0.57 3.72; Si 3.34 1.24 -3.27; N 3.03 -0.56 3.74; Si 3.31 -1.38 -3.26; Ti -3.27 -3.55 1.33; Mo -4.60 1.82 -1.00; N -0.18 -3.48 3.74; N 4.42 -2.01 1.69; Mo -1.21 3.84 -3.25; N -2.83 2.38 3.74; Si 2.22 -4.65 -1.05; Mo -1.19 -3.98 -3.28; Si -2.24 -4.70 -1.03; N 1.23 -4.92 1.70; Si -3.48 2.53 -3.20; Si -3.44 -2.71 -3.24; N 3.20 2.39 3.73; Ti -1.22 3.88 3.74; N -1.82 -4.99 1.68; Ti 0.30 5.38 1.48; Si 4.42 -3.29 -0.99; Si -0.06 -0.72 -5.56; Ti 1.75 3.86 3.78; N 2.83 -3.49 3.70; Mo -0.07 1.88 -5.52; Ti -4.43 0.89 3.78; Ti 0.02 -0.58 5.89; N -4.23 3.85 1.71; Si 2.18 0.57 -5.55; N -3.21 -3.49 3.69; Mo 3.31 3.84 -3.24; Si -2.35 0.57 -5.54; Ti 4.43 -2.01 3.68; Ti -2.71 5.23 1.61; Mo 3.35 -3.98 -3.25; Si 1.07 5.15 -3.18; N -1.41 0.90 5.95; N 1.61 0.91 5.92; Mo 2.20 -2.04 -5.53; Ti 1.22 -4.95 3.73; Mo 2.20 5.86 -0.96; Si 1.08 -5.33 -3.27; Mo -2.32 5.81 -1.11; Mo -2.34 -2.04 -5.54; Ti 0.17 2.40 5.88; Ti -1.76 -4.93 3.74; N 1.42 -2.03 5.95; Si -0.07 -3.36 -5.54; Si -4.61 4.47 -0.91; N -1.60 -2.02 5.95; Ti 3.37 5.30 1.69; N 0.35 5.34 3.71; Ti -3.02 -0.58 5.89; Ti 3.02 -0.60 5.90; Si 2.19 3.20 -5.50; N 4.23 -5.04 1.56; Si -2.33 3.20 -5.49; Ti -0.19 -3.48 5.90; Ti -4.24 3.84 3.78; Ti -2.79 2.40 5.90; Si -3.46 5.15 -3.22; N -2.65 5.33 3.72; Ti 3.21 2.38 5.84; Si -0.09 4.49 -5.49; Si -3.45 -5.31 -3.23; Si 4.45 -0.73 -5.54; N -1.23 3.86 5.90; N 1.78 3.87 5.89; N 3.37 5.33 3.73; Ti 2.83 -3.48 5.88; N -4.41 0.91 5.89; Mo -4.59 1.88 -5.51; Ti 4.23 -4.95 3.75; Ti -3.19 -3.46 5.88; Si 2.22 -4.64 -5.52; Si -2.31 -4.65 -5.52; N 4.43 -2.03 5.89; N 1.23 -4.94 5.92; Si 4.44 -3.35 -5.53; Mo 1.06 -0.08 -7.78; N -1.79 -4.95 5.89; Ti 0.32 5.32 5.90; Si -1.20 1.24 -7.78; Si -1.22 -1.39 -7.79; N 0.09 -0.52 8.10; Ti -1.36 0.87 8.03; N -4.24 3.85 5.89; Si 1.03 2.54 -7.76; N 0.19 2.39 7.88; Ti 1.67 0.99 8.01; Mo 2.17 5.80 -5.50; Si 1.07 -2.68 -7.78; Mo -2.35 5.81 -5.51; Ti -2.63 5.32 5.88; Si -4.61 4.49 -5.50; N 3.08 -0.53 7.88; Mo -3.47 -0.08 -7.79; Ti 1.57 -1.92 8.17; Si 3.32 1.24 -7.78; Si 3.31 -1.38 -7.78; Ti 3.37 5.33 5.83; Ti -1.74 -2.13 8.17; N -3.02 -0.51 8.11; Mo -1.22 3.85 -7.74; N -2.79 2.39 7.92; N 4.24 -4.96 5.87; Mo -1.20 -3.98 -7.77; N -0.26 -3.52 8.10; N 3.20 2.40 7.91; Si -3.49 2.53 -7.76; Si -3.46 -2.69 -7.79; Ti 1.80 3.87 7.96; Ti -4.45 0.93 7.96; Ti -1.23 3.85 8.23; N -3.24 -3.52 7.88; Mo 3.30 3.85 -7.75; N 2.86 -3.54 8.11; Mo 3.32 -3.98 -7.78; Si 1.06 5.16 -7.75; Si 1.06 -5.31 -7.77; Ti 1.20 -4.92 8.03; N 0.33 5.31 7.92; Ti -1.84 -5.04 8.01; Ti 4.43 -2.02 8.36; Ti -4.25 3.84 7.96; N -2.64 5.32 7.88; Si -3.47 5.15 -7.76; Si -3.46 -5.30 -7.77; Si -0.07 -0.70 -10.02; N 3.38 5.30 7.91; Mo -0.08 1.86 -9.98; Si 2.16 0.60 -10.07; Ti 4.29 -4.98 7.96; Si -2.37 0.57 -10.07; Mo 2.19 -2.02 -10.05; Mo -2.35 -2.04 -10.05; Si -0.08 -3.36 -10.02; Mo 0.96 -0.06 10.58; Si -2.37 3.20 -9.97; Si 2.17 3.20 -10.02; Si -1.25 1.36 10.64; Si -1.20 -1.40 10.71; Si -0.08 4.50 -9.97; Si 1.01 2.58 10.59; Si 4.45 -0.72 -10.08; Mo -3.44 -0.11 10.50; Si 1.04 -2.65 10.71; Si 3.30 1.28 10.53; Si 3.22 -1.28 10.57; Mo -4.61 1.86 -10.01; Si 2.22 -4.63 -10.07; Si -2.31 -4.65 -10.07; Mo -1.13 -3.99 10.58; Si -3.51 2.56 10.58; Si -3.39 -2.77 10.57; Si 4.43 -3.34 -10.08; Mo -1.23 3.85 10.84; Mo 3.27 -3.94 10.50; Mo 2.17 5.84 -10.01; Mo -2.36 5.84 -9.98; Si 1.06 5.15 10.58; Mo 3.29 3.85 10.74; Si -4.62 4.50 -10.02; Si 1.09 -5.41 10.64; Si -3.47 5.13 10.59; Si -3.47 -5.33 10.53"}, "run_times": ["relaxations with the learned potential PET-MAD, which propose the guest's sites, 4 runs (81 to 204 atoms): 161 to 510 s each on 16 vCPUs (AMD EPYC).", "r²SCAN relaxation, 24 runs (81 to 82 atoms): 83 to 227 s each on 8 vCPUs (AMD EPYC).", "r²SCAN single point, with a search for lower electronic states, in the DFT code, 5 runs (81 to 82 atoms): 350 to 1,269 s each on 8 vCPUs (AMD EPYC, Intel Xeon).", "PBEsol stresses of the perfect crystal, for its lattice, in the DFT code (3 atoms): 20 s on 16 vCPUs (AMD EPYC).", "PBEsol single point, with a search for lower electronic states, in the DFT code, 4 runs (81 to 82 atoms): 134 to 253 s each on 8 vCPUs (AMD EPYC).", "RPBE stresses of the perfect crystal, for its lattice, in the DFT code (3 atoms): 19 s on 16 vCPUs (AMD EPYC).", "RPBE single point, with a search for lower electronic states, in the DFT code, 4 runs (81 to 82 atoms): 151 to 245 s each on 8 vCPUs (AMD EPYC).", "r²SCAN relaxation, 11 runs (204 to 433 atoms): 16 to 38 s each on one H100.", "r²SCAN relaxation, 10 runs (204 to 205 atoms): 238 to 2,196 s each on 16 vCPUs (AMD EPYC, Intel Xeon).", "r²SCAN single point, with a search for lower electronic states, in the DFT code (204 atoms): 1,746 s on 16 vCPUs (Intel Xeon).", "r²SCAN single point, with a search for lower electronic states, in the DFT code, 11 runs (204 to 433 atoms): 58 to 113 s each on one H100.", "PBEsol single point, with a search for lower electronic states, in the DFT code, 7 runs (204 to 433 atoms): 28 to 50 s each on one H100.", "RPBE single point, with a search for lower electronic states, in the DFT code, 7 runs (204 to 433 atoms): 26 to 48 s each on one H100.", "rev-vdW-DF2 stresses of the perfect crystal, for its lattice, in the DFT code (3 atoms): 36 s on 16 vCPUs (Intel Xeon).", "rev-vdW-DF2 single point, with a search for lower electronic states, in the DFT code, 2 runs (81 to 82 atoms): 183 to 249 s each on 8 vCPUs (AMD EPYC, Intel Xeon).", "rev-vdW-DF2 single point, with a search for lower electronic states, in the DFT code, 2 runs (432 to 433 atoms): 29 to 45 s each on one H100."]}